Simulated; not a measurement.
{"formula": "Tl2UO4", "space_group": "I4/mmm", "property": "band gap", "method": {"name": "HSE06, without phonons or spin–orbit coupling, but for the values that name the coupling", "program": "dft", "known_error": "In our three tests on gaps that end in an empty f level, HSE06 without spin–orbit coupling lay 0 to 1.1 eV above the measured optical gap."}, "notes": ["The change that spin–orbit coupling makes to the gap is from HSE06 made self-consistent with it.", "Coordinates of k are in the reciprocal axes of the conventional cell."], "structure": {"cell": {"a": 4.354, "c": 13.865}, "sites": [["Tl", "4e", 0, 0, 0.3463], ["U", "2a", 0, 0, 0], ["O", "4c", 0, 0.5, 0], ["O", "4e", 0, 0, 0.1386]], "relaxed_in": "r²SCAN", "starting_structure": "a calculated one from the Materials Project"}, "values": {"band_gap_eV": 3.06, "gap_type": "indirect", "valence_top_at": "Γ", "conduction_bottom_at": "zone-boundary point k = (0.5, 0.5, 0)", "least_direct_gap_eV": 3.36, "least_direct_gap_at": "Γ", "band_gap_with_spin_orbit_eV": 2.58, "least_direct_gap_with_spin_orbit_eV": 3.19}, "ground_state": {"method": "r²SCAN", "program": "dft", "energy_above_hull_meV_per_atom": 13, "band_gap_eV": 1.67, "band_gap_with_spin_orbit_eV": 1.28, "magnetic_order": "none"}, "notes_on_the_results": {"notes": ["The remaining notes are on the crystal's structure and ground state.", "The crystal lies 13 meV per atom above another structure of this formula, one from our own calculations in space group Cmce."]}, "run_times": {"this_property": ["HSE06 single point with band energies (7 atoms, 64 k-points, bands at 4 k-points): 25 s on 16 vCPUs (Intel Xeon Platinum 8488C).", "HSE06 single point (7 atoms, 32 k-points): 6 s on 16 vCPUs (AMD EPYC 9R45).", "HSE06+SOC single point (7 atoms, 32 k-points): 45 s on 16 vCPUs (AMD EPYC).", "Together these used 20 vCPU-minutes."]}}